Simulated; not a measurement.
{"formula": "SrScF5", "space_group": "Immm", "property": "spin–orbit splittings at the band edges", "method": {"name": "r²SCAN with spin–orbit coupling", "program": "dft", "known_error": "In our tests on 11 semiconductors with no atom heavier than tellurium, r²SCAN's split-off energies were typically 5% under the measured ones (in Carrier and Wei, arXiv:cond-mat/0403409), while its gaps are usually too narrow, and its spin splittings have had only one test against measurement (Sakano et al., arXiv:1205.3005)."}, "notes": ["The bands, and so the gap, were made self-consistent with spin–orbit coupling, with no atom moved.", "The crystal has an inversion, which with time reversal keeps every level twofold, so no band's spins are split.", "The remaining notes are on the crystal's structure and ground state.", "The gap of a halide in r²SCAN is typically 25 to 35% too narrow, by our tests."], "values": {"r²SCAN_gap_without_the_coupling_eV": 7.26, "r²SCAN_gap_with_the_coupling_eV": 7.25, "valence_top_at": "Γ", "conduction_bottom_at": "Γ", "valence_spin_splitting_meV": 0, "valence_spin_splitting_coefficient_α_eV_Å": 0, "conduction_spin_splitting_meV": 0, "conduction_spin_splitting_coefficient_α_eV_Å": 0}, "structure": {"cell": {"a": 4.074, "b": 6.912, "c": 8.677}, "sites": [["Sr", "2a", 0, 0, 0], ["Sc", "2c", 0.5, 0.5, 0], ["F", "2d", 0.5, 0, 0.5], ["F", "4h", 0, 0.294, 0.5], ["F", "4i", 0, 0, 0.2721]], "relaxed_in": "r²SCAN", "starting_structure": "a calculated one from the Alexandria database"}, "ground_state": {"method": "r²SCAN", "program": "dft", "energy_above_hull_meV_per_atom": 61, "magnetic_order": "none"}, "notes_on_the_results": {"notes": ["Without the coupling, neither edge is a threefold level that lies clear of the other bands, so no split-off energy is given."]}, "run_times": {"this_property": ["r²SCAN+SOC single point with band energies (7 atoms, 80 k-points, with a search for the band edges over many further k-points): 10 s on 16 vCPUs (AMD EPYC)."]}}